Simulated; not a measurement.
{"formula": "SrPt2Be2", "space_group": "Fddd", "property": "Bader charges", "method": {"name": "r²SCAN, with Bader's analysis of the density", "program": "our DFT code", "known_error": "In our tests on over 100 crystals, our DFT code's and VASP's mean charges of an element differed by 0.01 e in the median, and by about 0.3 e at most, in perchlorates, where our DFT code's match a calculation with all the electrons."}, "notes": ["A Bader charge is not an oxidation state: in a salt it's usually smaller, and in an alloy it also counts how the atoms share the space.", "Our own script averages the atoms' charges, and gives any maximum of the density on a bond between two like atoms of a non-metal or metalloid to those atoms.", "Electrons between the atoms, as in an electride, count as an atom's unless the density has a maximum there.", "The values leave out spin–orbit coupling."], "caution": "The crystal's structure or ground state is in some doubt; see the notes after the results.", "values": {"mean_charges_e": {"Sr": 1.44, "Pt": -2.25, "Be": 1.53}, "mean_basin_volumes_Å3": {"Sr": 18.1, "Pt": 31.6, "Be": 2.9}}, "structure": {"origin_choice": 2, "cell": {"a": 5.743, "b": 9.786, "c": 12.406}, "sites": [["Sr", "8a", 0.125, 0.125, 0.125], ["Pt", "16g", 0.125, 0.125, 0.5021], ["Be", "16f", 0.125, 0.4504, 0.125]], "relaxed_in": "r²SCAN", "starting_structure": "a calculated one from the Alexandria database"}, "ground_state": {"method": "r²SCAN", "program": "our DFT code", "energy_above_hull_meV_per_atom": 0, "magnetic_order": "none"}, "notes_on_the_results": {"notes": ["The remaining notes are on the crystal's structure and ground state.", "The ground state's bands, in r²SCAN, touch or overlap only slightly, and that functional can close a real gap."]}, "run_times": {"this_property": ["Our DFT code, r²SCAN single point with Bader charges (10 atoms, 525 k-points): 49 s on 4 vCPUs (Intel Xeon)."]}}